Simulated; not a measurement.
{"formula": "Ba3InTe2O9", "space_group": "P-3m1", "property": "relaxed structure and formation energy", "method": {"name": "r²SCAN", "program": "dft", "known_error": "On oxides and halides in our tests, it missed measured formation enthalpies by 0.07 eV per atom and volumes by 1% on average. Its competing phases and elements may have used any of our builds. Put on one zero, their energies agreed within 0.13 meV per atom in nine of ten, but about one magnetic run in fifty ended in another state."}, "notes": ["A learned potential took the relaxation's first steps, and DFT finished it. No distortion of lower symmetry was looked for, except any that an order of spins or orbitals brings, so the crystal may be unstable against one.", "The values with spin–orbit coupling rest on a further run, with no atom moved. All the others leave it out.", "The hull is built from a list of measured and predicted phases of these elements, in the same method. Most of those were relaxed by a learned potential and then loosely by DFT, which in a few left the potential's cell as it was.", "The states at the Fermi level are averaged over about 0.1 eV.", "A label such as Ba1 counts that element's sites, in the structure's order.", "The formation energy is relative to bcc Ba, tetragonal In, trigonal Te and O₂ molecules.", "Our list of phases has no other structure of this formula, so none was compared."], "caution": "Some of these results are doubtful; see the notes after them.", "structure": {"cell": {"a": 5.996, "c": 7.344}, "sites": [["Ba", "1a", 0, 0, 0], ["Ba", "2d", "1/3", "2/3", 0.331], ["In", "1b", 0, 0, 0.5], ["Te", "2d", "1/3", "2/3", 0.8253], ["O", "3e", 0.5, 0, 0], ["O", "6i", 0.1722, 0.8278, 0.6679]], "relaxed_in": "r²SCAN", "before_relaxation": {"source": "a calculated one from the Alexandria database", "space_group": "P-3m1", "cell": {"a": 6.062, "c": 7.419}, "sites": [["Ba", "1a", 0, 0, 0], ["Ba", "2d", "1/3", "2/3", 0.3322], ["In", "1b", 0, 0, 0.5], ["Te", "2d", "1/3", "2/3", 0.8269], ["O", "3e", 0.5, 0, 0], ["O", "6i", 0.1723, 0.8277, 0.6692]]}}, "values": {"formation_energy_eV_per_atom": -2.069, "energy_above_hull_meV_per_atom": 122, "cohesive_energy_eV_per_atom": 4.64, "band_gap_eV": 0.0, "states_at_fermi_level_per_eV_per_atom": 0.19, "unenhanced_sommerfeld_coefficient_mJ_per_K2_per_mol_of_atoms": 0.44, "density_g_per_cm3": 6.72, "volume_Å3_per_atom": 15.25, "magnetic_order": "none", "formation_energy_with_spin_orbit_eV_per_atom": -2.059, "band_gap_with_spin_orbit_eV": 0.0, "states_at_fermi_level_with_spin_orbit_per_eV_per_atom": 0.19, "dimensions_of_bonding": 3, "is_polar": false, "nearest_neighbours_Å": {"Te–O": 2.03, "In–O": 2.17, "Ba–O": 2.98}, "neighbours": {"Ba1": "12 O (6 at 3.00 and 6 at 3.02 Å) [BaO₁₂ cuboctahedron]", "Ba2": "12 O (3 at 2.98, 3 at 2.99 and 6 at 3.00 Å) [BaO₁₂ cuboctahedron]", "In": "6 O at 2.17 Å [InO₆ octahedron]", "Te": "6 O (3 at 2.03 and 3 at 2.15 Å) [TeO₆ octahedron]", "O1": "2 Te at 2.15 Å (180° apart) and 4 Ba (2 at 2.98 and 2 at 3.00 Å)", "O2": "1 Te at 2.03 Å, 1 In at 2.17 Å (Te–O–In 180°) and 4 Ba (1 at 2.99, 2 at 3.00 and 1 at 3.02 Å)"}, "shortest_distances_of_other_pairs_Å": {"Ba–In": 3.67}, "lowest_mixture_of_other_formulas": [{"formula": "BaTeO3", "space_group": "P2_1/m", "share_of_atoms": 0.5, "formation_energy_eV_per_atom": -2.097, "structure_is_from": "the Materials Project"}, {"formula": "Ba3In2TeO9", "space_group": "Immm", "share_of_atoms": 0.5, "formation_energy_eV_per_atom": -2.285, "structure_is_by_analogy": true}], "energy_above_that_mixture_meV_per_atom": 122}, "notes_on_the_results": {"notes": ["Through its 12 O, Ba1 shares faces with 6 Ba, 2 In and 6 Te, and corners with 12 Ba. Through its 12 O, Ba2 shares faces with 6 Ba, 3 In and 5 Te, and corners with 12 Ba. Through its 6 O, In shares faces with 8 Ba, and corners with 6 Te. Through its 6 O, Te shares faces with 8 Ba, and corners with 3 In and 3 Te (Te–O–Te 180°).", "No moments survive from a start with parallel spins.", "By the formula's charges, its Te has a partly filled s shell, so in the real crystal those ions may split into two valences and open a gap. In our tests BaBiO₃, SrBiO₃ and BiO₂ were metals with one Bi site, but had gaps in lower forms with two."]}, "run_times": {"relaxation_and_ground_state": ["The learned potential PET-MAD, first guess at the structure, which DFT may not use (15 atoms): 12 s on 4 vCPUs (Intel Xeon).", "r²SCAN single point, 3 runs (15 atoms): from 8 s (100 k-points, light settings) to 16 s (4×4×4 k-mesh, spin-polarised) on 4 vCPUs (AMD EPYC), summing to 34 s.", "r²SCAN single point (15 atoms, 525 k-points): 10 s on 16 vCPUs (AMD EPYC).", "r²SCAN relaxation (15 atoms, 240 k-points, 6 steps): 12 s on 16 vCPUs (AMD EPYC).", "r²SCAN single point with band energies (15 atoms, 243 k-points, bands at 117 k-points): 9 s on 16 vCPUs (AMD EPYC).", "r²SCAN single point with density of states (15 atoms, 100 k-points, 800-point k-mesh for the density of states): 11 s on 16 vCPUs (AMD EPYC).", "r²SCAN+SOC single point with density of states (15 atoms, 100 k-points, 800-point k-mesh for the density of states): 26 s on 16 vCPUs (AMD EPYC).", "Together these used 21 vCPU-minutes."]}}